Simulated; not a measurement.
{"formula": "KSrNb2O6F", "space_group": "Immm", "property": "band gap", "method": {"name": "HSE06, without phonons or spin–orbit coupling, but for the values that name the coupling", "program": "dft", "known_error": "In our tests on 25 oxides of early transition metals to which it gave 2 to 4 eV, HSE06 missed the measured gap, mostly an edge of absorption, by 0.4 eV on average, and was usually too wide."}, "notes": ["Coordinates of k are in the reciprocal axes of the conventional cell."], "values": {"band_gap_eV": 3.4, "gap_type": "indirect", "valence_top_at": "zone-boundary point k = (0.5, 0, 0.5)", "conduction_bottom_at": "Γ", "least_direct_gap_eV": 4.21, "least_direct_gap_at": "Γ", "band_gap_with_spin_orbit_eV": 3.4}, "structure": {"cell": {"a": 3.861, "b": 7.682, "c": 22.413}, "sites": [["K", "4i", 0, 0, 0.2351], ["Sr", "2a", 0, 0, 0], ["Sr", "2d", 0.5, 0, 0.5], ["Nb", "8l", 0, 0.2529, 0.3929], ["O", "4i", 0, 0, 0.4091], ["O", "4j", 0.5, 0, 0.0794], ["O", "8l", 0, 0.248, 0.0847], ["O", "8l", 0, 0.2743, 0.3146], ["F", "4h", 0, 0.2321, 0.5]], "relaxed_in": "r²SCAN", "starting_structure": "a measured one from the Crystallography Open Database"}, "ground_state": {"method": "r²SCAN", "program": "dft", "energy_above_hull_meV_per_atom": 1, "band_gap_eV": 2.41, "magnetic_order": "none"}, "notes_on_the_results": {"notes": ["Spin–orbit coupling doesn't change the gap in r²SCAN on this structure, and so is taken not to change HSE06's."]}, "run_times": {"this_property": ["HSE06 single point (22 atoms, 36 k-points): 27 s on 16 vCPUs (AMD EPYC).", "r²SCAN+SOC single point with band energies (22 atoms, 36 k-points, with a search for the band edges over many further k-points): 20 s on 16 vCPUs (AMD EPYC).", "Together these used 13 vCPU-minutes.", "Of these, the runs added for a study of the band edges with spin–orbit coupling (methods run: r²SCAN+SOC) used 5.3 vCPU-minutes.", "A calculation may also rest on runs that weren't added for it."]}}